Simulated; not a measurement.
{"formula": "La3RhAg2In3", "space_group": "P-62m", "property": "electric field gradients and quadrupole couplings", "method": {"name": "r²SCAN", "program": "dft", "known_error": "In our tests on 74 crystals, 83 quadrupole couplings of various elements lay typically 10% from the measured ones, and within 25% four times in five, though small ones can be far off."}, "notes": ["The gradients are for atoms at rest. Vzz is the tensor's principal value of largest size. A coupling is the size of eQVzz/h, for the isotope's tabulated quadrupole moment Q (Stone, IAEA, INDC(NDS)-0833, 2021).", "Spin–orbit coupling is left out, which can move the gradients at and beside In. In our tests it moved some heavy elements' by next to nothing, and Bi's in Bi₂Se₃ by over half."], "caution": "Some of these results are doubtful; see the notes after them.", "values": {"sites": {"La": {"Vzz_1e21_V_per_m2": 7.08, "asymmetry": 0.12, "isotope": "139La", "quadrupole_coupling_size_MHz": 35.3, "highest_NQR_line_MHz": 7.55}, "Rh": {"Vzz_1e21_V_per_m2": -5.88, "asymmetry": 0.0}, "Ag": {"Vzz_1e21_V_per_m2": 10.7, "asymmetry": 0.0}, "In": {"Vzz_1e21_V_per_m2": -6.05, "asymmetry": 0.63, "Vzz_axis": "along c", "isotope": "115In", "quadrupole_coupling_size_MHz": 113, "highest_NQR_line_MHz": 18.2}}}, "structure": {"cell": {"a": 7.632, "c": 4.484}, "sites": [["La", "3f", 0.3986, 0, 0], ["Rh", "1a", 0, 0, 0], ["Ag", "2d", "1/3", "2/3", 0.5], ["In", "3g", 0.765, 0, 0.5]], "relaxed_in": "r²SCAN", "starting_structure": "a calculated one from the Open Quantum Materials Database"}, "ground_state": {"method": "r²SCAN", "program": "dft", "energy_above_hull_meV_per_atom": 39, "magnetic_order": "none"}, "notes_on_the_results": {"notes": ["By Löwdin's projections, In's p orbital along the axis of Vzz holds 0.80 electrons, and the two across it 0.78 each on average. These counts move charge from anions to cations, so they compare only between sites with like neighbours, and to about 0.03 electron. In our tests an imbalance of under 0.2 electron followed the gradient poorly.", "At La, Rh and Ag, a coarser mesh of k-points may change the gradient by up to a quarter, or by 0.04 × 10²¹ V/m² where it is small."]}, "run_times": {"this_property": ["r²SCAN single point with electric field gradients (9 atoms, 2,178 k-points): 33 s on 16 vCPUs (AMD EPYC).", "r²SCAN single point with electric field gradients (9 atoms, 1,134 k-points): 60 s on 4 vCPUs (AMD EPYC).", "r²SCAN single point (9 atoms, 539 k-points): 53 s on 4 vCPUs (AMD EPYC).", "Together these used 16 vCPU-minutes."]}}